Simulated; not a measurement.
{"formula": "YCu4Ga8", "space_group": "I4/mmm", "property": "Bader charges", "method": {"name": "r²SCAN, with Bader's analysis of the density", "program": "our DFT code", "known_error": "In our tests on over 100 crystals, our DFT code's and VASP's mean charges of an element differed by 0.01 e in the median, and by about 0.3 e at most, in perchlorates, where our DFT code's match a calculation with all the electrons."}, "notes": ["A Bader charge is not an oxidation state: in a salt it's usually smaller, and in an alloy it also counts how the atoms share the space.", "Our own script averages the atoms' charges, and gives any maximum of the density on a bond between two like atoms of a non-metal or metalloid to those atoms.", "Electrons between the atoms, as in an electride, count as an atom's unless the density has a maximum there."], "structure": {"cell": {"a": 8.72, "c": 5.211}, "sites": [["Y", "2a", 0, 0, 0], ["Cu", "8f", 0.25, 0.25, 0.25], ["Ga", "8i", 0.3468, 0, 0], ["Ga", "8j", 0.2823, 0.5, 0]], "relaxed_in": "r²SCAN", "starting_structure": "a calculated one from the Alexandria database"}, "values": {"mean_charges_e": {"Y": 1.6, "Cu": -0.24, "Ga": -0.08}, "mean_basin_volumes_Å3": {"Y": 15.7, "Cu": 13.4, "Ga": 16.1}}, "ground_state": {"method": "r²SCAN", "program": "our DFT code", "energy_above_hull_meV_per_atom": 57, "magnetic_order": "none"}, "run_times": {"this_property": ["Our DFT code, r²SCAN single point with Bader charges (13 atoms, 500 k-points): 78 s on 4 vCPUs (Intel Xeon)."]}}